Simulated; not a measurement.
{"formula": "SrRh2SnP", "space_group": "P4/nmm", "property": "relaxed structure and formation energy", "method": {"name": "r²SCAN", "program": "dft", "known_error": "On compounds other than oxides and halides in our tests, it missed measured formation enthalpies by 0.06 eV per atom and volumes by 1.6% on average. Its competing phases and elements may have used any of our builds. Put on one zero, their energies agreed within 0.13 meV per atom in nine of ten, but about one magnetic run in fifty ended in another state."}, "notes": ["A learned potential took the relaxation's first steps, and DFT finished it. No distortion of lower symmetry was looked for, except any that an order of spins or orbitals brings, so the crystal may be unstable against one.", "The values with spin–orbit coupling rest on a further run, with no atom moved and the spins started along c. All the others leave it out.", "The hull is built from a list of measured and predicted phases of these elements, in the same method. Most of those were relaxed by a learned potential and then loosely by DFT, which in a few left the potential's cell as it was.", "In our tests the cohesive energies of 22 transition metals missed by 0.4 eV per atom on average, and a compound carries its elements' errors in proportion.", "The states at the Fermi level are averaged over about 0.1 eV.", "A label such as Rh1 counts that element's sites, in the structure's order.", "Our list of phases has no other structure of this formula, so none was compared.", "r²SCAN puts grey tin, the reference for Sn, about 0.1 eV per atom too far below white tin, the metal (against the real difference in Mehl et al., arXiv:2010.07168). So a metal's formation energy can be about 0.1 eV too high for each Sn atom, as our fit to measured intermetallics also finds, with a wide scatter. That changes its energy above the hull only where elemental Sn is a competing phase."], "caution": "Some of these results are doubtful; see the notes after them.", "values": {"formation_energy_eV_per_atom": -0.83, "energy_above_hull_meV_per_atom": 65, "cohesive_energy_eV_per_atom": 4.69, "band_gap_eV": 0.0, "states_at_fermi_level_per_eV_per_atom": 0.61, "unenhanced_sommerfeld_coefficient_mJ_per_K2_per_mol_of_atoms": 1.45, "density_g_per_cm3": 7.73, "volume_Å3_per_atom": 19.04, "magnetic_order": "antiferromagnetic", "kind_of_order_is_decided_in_this_method": false, "net_moment_μB_per_formula_unit": 0.0, "formation_energy_with_spin_orbit_eV_per_atom": -0.828, "band_gap_with_spin_orbit_eV": 0.0, "states_at_fermi_level_with_spin_orbit_per_eV_per_atom": 0.61, "dimensions_of_bonding": 3, "is_polar": false, "nearest_neighbours_Å": {"Rh–P": 2.31, "Rh–Sn": 2.73, "Sr–Rh": 3.21}, "neighbours": {"Sr": "8 Rh (4 at 3.21 and 4 at 3.25 Å), 4 P at 3.26 Å and 4 Sn at 3.50 Å [1 more P at 3.67 Å]", "Rh1": "4 P at 2.46 Å, 4 Rh at 3.02 Å and 4 Sr at 3.25 Å [RhP₄ tetrahedron, angles 104 to 121°]", "Rh2": "1 P at 2.31 Å, 4 Sn at 2.73 Å and 4 Sr at 3.21 Å", "Sn": "4 Rh at 2.73 Å, 4 Sn at 3.02 Å and 4 Sr at 3.50 Å [distorted cuboctahedron]", "P": "5 Rh (1 at 2.31 and 4 at 2.46 Å) and 4 Sr at 3.26 Å"}, "lowest_mixture_of_other_formulas": [{"formula": "SrRhP", "space_group": "P2_13", "share_of_atoms": 0.45, "formation_energy_eV_per_atom": -1.155, "structure_is_by_analogy": true}, {"formula": "SrRh4Sn6", "space_group": "I-42m", "share_of_atoms": 0.275, "formation_energy_eV_per_atom": -0.594, "structure_is_from": "OQMD"}, {"formula": "Rh2P", "space_group": "Fm-3m", "share_of_atoms": 0.15, "formation_energy_eV_per_atom": -0.844, "structure_is_from": "the Materials Project"}, {"formula": "SrRh2Sn2", "space_group": "P4/nmm", "share_of_atoms": 0.125, "formation_energy_eV_per_atom": -0.679, "structure_is_from": "OQMD"}], "energy_above_that_mixture_meV_per_atom": 65}, "structure": {"origin_choice": 2, "cell": {"a": 4.268, "c": 10.455}, "sites": [["Sr", "2c", 0.25, 0.25, 0.2343], ["Rh", "2a", 0.75, 0.25, 0], ["Rh", "2c", 0.25, 0.25, 0.6624], ["Sn", "2b", 0.75, 0.25, 0.5], ["P", "2c", 0.25, 0.25, 0.8837]], "relaxed_in": "r²SCAN", "before_relaxation": {"source": "a calculated one from the Open Quantum Materials Database", "space_group": "P4/nmm", "origin_choice": 2, "cell": {"a": 4.28, "c": 10.632}, "sites": [["Sr", "2c", 0.25, 0.25, 0.234], ["Rh", "2a", 0.75, 0.25, 0], ["Rh", "2c", 0.25, 0.25, 0.6638], ["Sn", "2b", 0.75, 0.25, 0.5], ["P", "2c", 0.25, 0.25, 0.8831]]}}, "notes_on_the_results": {"notes": ["Through its 4 P, Sr shares edges with 4 Sr and 4 Rh, and corners with 4 Sr (Sr–P–Sr 136°) and 12 Rh. Through its 4 P, Rh1 shares edges with 4 Sr and 4 Rh, and corners with 8 Sr and 8 Rh (Rh–P–Rh 120 to 121°). Through its 1 P, Rh2 shares corners with 4 Sr and 4 Rh (Rh–P–Rh 120°). That count leaves out Sn.", "The formation energy is relative to fcc Sr (ferromagnetic in r²SCAN, unlike the real metal; the moments lower that metal by about 8 meV per Sr atom), fcc Rh, grey Sn and black P (measured enthalpies usually start from red P or else from white P, which lies higher).", "The magnetic order is undecided, since the lowest states are too close to rank with confidence. DFT often gives a metal weak moments that the real one lacks, so this one's may not be real."]}, "run_times": {"relaxation_and_ground_state": ["The learned potential PET-MAD, first guess at the structure, which DFT may not use (10 atoms): 13 s on 4 vCPUs (AMD EPYC).", "r²SCAN single point, 9 runs (10 atoms): from 7 s (192 k-points, light settings) to 39 s (192 k-points, spin-polarised, light settings) on 4 vCPUs (AMD EPYC), summing to 2.5 min.", "r²SCAN single point, 10 runs (spin-polarised): from 14 s (10 atoms, 486 k-points) to 63 s (20 atoms, 128 k-points, light settings) on 16 vCPUs (AMD EPYC), summing to 5.1 min.", "r²SCAN relaxation, 2 runs (10 atoms): 12 s (512 k-points, 4 steps) and 15 s (196 k-points, spin-polarised, 5 steps) on 16 vCPUs (AMD EPYC).", "r²SCAN relaxation (10 atoms, 196 k-points, 4 steps): 15 s on 4 vCPUs (AMD EPYC).", "r²SCAN single point with band energies (20 atoms, 256 k-points, bands at 77 k-points, spin-polarised): 49 s on 16 vCPUs (AMD EPYC).", "r²SCAN single point with density of states (20 atoms, 50 k-points, 400-point k-mesh for the density of states, spin-polarised): 25 s on 16 vCPUs (AMD EPYC).", "r²SCAN+SOC single point with density of states (20 atoms, 50 k-points, 400-point k-mesh for the density of states): 75 s on 16 vCPUs (AMD EPYC).", "Together these used 2.3 vCPU-hours."]}}